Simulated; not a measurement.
{"formula": "AgAuGa2O4", "space_group": "P-6m2", "property": "spin–orbit splittings at the band edges", "method": {"name": "r²SCAN with spin–orbit coupling", "program": "dft", "known_error": "In our tests on 11 semiconductors with no atom heavier than tellurium, r²SCAN's split-off energies were typically 5% under the measured ones (in Carrier and Wei, arXiv:cond-mat/0403409), while its gaps are usually too narrow, and its spin splittings have had only one test against measurement (Sakano et al., arXiv:1205.3005)."}, "notes": ["The bands, and so the gap, were made self-consistent with spin–orbit coupling, with no atom moved.", "The remaining notes are on the crystal's structure and ground state.", "r²SCAN puts Cu's and Ag's filled d levels too high, so such a compound's gap is typically 0.8 to 1.5 eV too narrow, and can close."], "values": {"r²SCAN_gap_without_the_coupling_eV": 0.08, "r²SCAN_gap_with_the_coupling_eV": 0.0}, "structure": {"cell": {"a": 2.993, "c": 12.372}, "sites": [["Ag", "1a", 0, 0, 0], ["Au", "1d", "1/3", "2/3", 0.5], ["Ga", "2i", "2/3", "1/3", 0.2507], ["O", "2g", 0, 0, 0.1699], ["O", "2h", "1/3", "2/3", 0.3308]], "relaxed_in": "r²SCAN", "starting_structure": "a calculated one from the Open Quantum Materials Database"}, "ground_state": {"method": "r²SCAN", "program": "dft", "energy_above_hull_meV_per_atom": 4, "magnetic_order": "none"}, "notes_on_the_results": {"notes": ["With the coupling any gap is under 0.05 eV in this functional, so there are no band edges to tell of.", "HSE06 with the coupling keeps a gap, of 0.70 eV."]}, "run_times": {"this_property": ["r²SCAN+SOC single point with band energies (8 atoms, 363 k-points, with a search for the band edges over many further k-points): 19 s on 16 vCPUs (AMD EPYC)."]}}